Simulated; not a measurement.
{"formula": "Ti6FeRh", "space_group": "I4/mmm", "property": "orbital make-up of the electronic states", "method": {"name": "r²SCAN, with Löwdin's projections of the states", "program": "our DFT code", "known_error": "In our tests on 61 crystals, our DFT code and VASP agreed within 0.05 eV on a centre and 1 point on a share nine times in ten, but another choice of orbitals often changes a share by 10 to 60% of itself, and typically moves a centre by 0.1 eV, or by 0.3 for an early metal's d and 0.7 for a metal's p."}, "notes": ["Our DFT code projects the states on free atoms' orbitals, made orthogonal by Löwdin's method, and our own script averages over energy, so counts and shares are approximate.", "A shell's centre is the mean energy of the middle 80% of its filled states, over all its element's atoms, and its marks are the means around their 10% and 90% points. Its count includes its share of the bonds, so a formally empty shell has one too.", "Energies are from the Fermi level, and states are counted down to −12 eV, or −17 for Ti 3d. A shell may have gaps between its marks, so its centre is a mean and needn't be a level. Weight in a distant band can pull a mark far out, and the centre too.", "Densities of states are of both spins, and are converged to about 5%, except beside narrow peaks and in dips. Those at the Fermi level are averaged over about 0.1 eV, so beside a steep edge they take in its tail.", "The rest of the states lies in shells that aren't named, such as most elements' outer s, or in no orbital, as between the atoms. Most metals' empty p shells aren't projected on, so their neighbours' counts and shares take in part of that weight.", "The remaining notes are on the crystal's structure and ground state.", "r²SCAN puts the magnetic metals Cr, Fe and Co too low in energy beside many of their compounds, so one that has been made can seem unstable, most of all where that element is among its competing phases.", "r²SCAN can give a metal moments that are too large, or that the real one lacks, and can choose the wrong order."], "structure": {"cell": {"a": 4.319, "c": 13.376}, "sites": [["Ti", "4e", 0, 0, 0.2475], ["Ti", "8g", 0, 0.5, 0.1125], ["Fe", "2a", 0, 0, 0], ["Rh", "2b", 0, 0, 0.5]], "relaxed_in": "r²SCAN", "starting_structure": "a calculated one from the Alexandria database"}, "values": {"filled_shells": {"Ti 3d": {"electrons_per_atom": 2.9, "centre_eV": -1.36, "lower_mark_eV": -3.5, "upper_mark_eV": -0.3}, "Fe 3d": {"electrons_per_atom": 6.9, "centre_eV": -1.77, "lower_mark_eV": -3.3, "upper_mark_eV": -0.6}, "Rh 4d": {"electrons_per_atom": 8.3, "centre_eV": -3.59, "lower_mark_eV": -4.3, "upper_mark_eV": -1.9}}, "states_at_the_fermi_level_per_eV_per_atom": 1.17, "mean_states_per_eV_per_atom_in_ranges_from_the_fermi_level": {"−1.5 to 0 eV": 1.27, "−0.3 to 0 eV": 1.18, "0 to 0.3 eV": 1.01, "0 to 1.5 eV": 1.13}, "shares_at_the_fermi_level_percent": {"Ti 3d": 75, "Fe 3d": 6, "Rh 4d": 3, "the rest": 15}, "states_at_the_fermi_level_per_eV_per_atom_of_its_element": {"Ti 3d": 1.17, "Fe 3d": 0.58, "Rh 4d": 0.29}}, "ground_state": {"method": "r²SCAN", "program": "our DFT code", "energy_above_hull_meV_per_atom": 68, "magnetic_order": "ferrimagnetic"}, "notes_on_the_results": {"notes": ["Within 1.5 eV of the Fermi level the density of states, per eV and atom and averaged over about 0.1 eV, is highest (1.93) at −0.75 eV. It stays above half of that from −1.18 to +0.18 eV. Within 1.5 eV of the Fermi level it is lowest (0.73) at +0.60 eV."]}, "run_times": {"this_property": ["Our DFT code, r²SCAN single point with density of states (8 atoms, 9×9×9 k-mesh, 16×16×16 k-mesh for the density of states, spin-polarised): 43 s on 16 vCPUs (AMD EPYC)."]}}